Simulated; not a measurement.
{"formula": "LaRuSn", "space_group": "C2/m", "property": "orbital make-up of the electronic states", "method": {"name": "r²SCAN, with Löwdin's projections of the states", "program": "our DFT code", "known_error": "In our tests on 61 crystals, our DFT code and VASP agreed within 0.05 eV on a centre and 1 point on a share nine times in ten, but another choice of orbitals often changes a share by 10 to 60% of itself, and typically moves a centre by 0.1 eV, or by 0.3 for an early metal's d and 0.7 for a metal's p."}, "notes": ["Our DFT code projects the states on free atoms' orbitals, made orthogonal by Löwdin's method, and our own script averages over energy, so counts and shares are approximate.", "A shell's centre is the mean energy of the middle 80% of its filled states, over all its element's atoms, and its marks are the means around their 10% and 90% points. Its count includes its share of the bonds, so a formally empty shell has one too.", "Energies are from the Fermi level, and states are counted down to −12 eV, or −17 for La 5d, Sn 5s and Sn 5p. A shell may have gaps between its marks, so its centre is a mean and needn't be a level. Weight in a distant band can pull a mark far out, and the centre too.", "Densities of states are of both spins, and are converged to about 5%, except beside narrow peaks and in dips. Those at the Fermi level are averaged over about 0.1 eV, so beside a steep edge they take in its tail.", "The rest of the states lies in shells that aren't named, such as most elements' outer s, or in no orbital, as between the atoms. Most metals' empty p shells aren't projected on, so their neighbours' counts and shares take in part of that weight.", "The d shell of La is wide enough to take in part of the neighbours' states, so its weight in the filled states and at the Fermi level can be too high.", "The f shell of La is empty in the free atom, so its count is mixed in from other states, and its weight in the filled states and at the Fermi level depends much on the projection.", "These states are calculated without spin–orbit coupling, which would split Sn 5p."], "structure": {"cell": {"a": 11.87, "b": 4.865, "c": 5.178, "beta": 104.31}, "sites": [["La", "4i", 0.13, 0, 0.3288], ["Ru", "4i", 0.1882, 0, 0.8498], ["Sn", "4i", 0.4085, 0, 0.1744]], "relaxed_in": "r²SCAN", "starting_structure": "a calculated one from the Open Quantum Materials Database"}, "values": {"filled_shells": {"La 5d": {"electrons_per_atom": 2.1, "centre_eV": -2.3, "lower_mark_eV": -5.7, "upper_mark_eV": -0.7}, "La 4f": {"electrons_per_atom": 0.3, "centre_eV": -1.44, "lower_mark_eV": -2.9, "upper_mark_eV": -0.4}, "Ru 4d": {"electrons_per_atom": 7.4, "centre_eV": -2.0, "lower_mark_eV": -3.5, "upper_mark_eV": -0.7}, "Sn 5s": {"electrons_per_atom": 1.4, "centre_eV": -7.68, "lower_mark_eV": -8.7, "upper_mark_eV": -4.3}, "Sn 5p": {"electrons_per_atom": 2.7, "centre_eV": -2.63, "lower_mark_eV": -4.9, "upper_mark_eV": -0.7}}, "states_at_the_fermi_level_per_eV_per_atom": 0.39, "mean_states_per_eV_per_atom_in_ranges_from_the_fermi_level": {"−1.5 to 0 eV": 0.87, "−0.3 to 0 eV": 0.35, "0 to 0.3 eV": 0.47, "0 to 1.5 eV": 0.51}, "shares_at_the_fermi_level_percent": {"Ru 4d": 46, "Sn 5p": 21, "La 5d": 17, "La 4f": 4, "Sn 5s": 2, "the rest": 10}, "states_at_the_fermi_level_per_eV_per_atom_of_its_element": {"La 5d": 0.2, "La 4f": 0.051, "Ru 4d": 0.54, "Sn 5s": 0.028, "Sn 5p": 0.24}}, "ground_state": {"method": "r²SCAN", "program": "our DFT code", "energy_above_hull_meV_per_atom": 0, "magnetic_order": "none"}, "notes_on_the_results": {"notes": ["Within 1.5 eV of the Fermi level the density of states, per eV and atom and averaged over about 0.1 eV, is highest (1.26) at −0.90 eV. Within 1.5 eV of the Fermi level it is lowest (0.28) at +0.75 eV."]}, "run_times": {"this_property": ["Our DFT code, r²SCAN single point with density of states (6 atoms, 448 k-points, 2,925-point k-mesh for the density of states): 34 s on 16 vCPUs (AMD EPYC)."]}}